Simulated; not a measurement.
{"formula": "SrSi(BO3)2", "space_group": "R-3", "property": "phonon spectrum", "method": {"name": "harmonic phonons by finite displacements in r²SCAN", "program": "The DFT code for the forces and phonopy 4.13 for the interpolation, with our own scripts for the force constants and sums", "known_error": "In our tests of r²SCAN on insulators without moments, the highest optical frequency at Γ, without any longitudinal shift, was typically 1.3% from the measured one (91 crystals) and the entropy at 298 K 1.2% (62), with nine in ten within about 6 and 4%, but one soft polar mode was 30% too low."}, "notes": ["The force constants are from frozen waves at 8 distinct wavevectors, on a superlattice that is at least 15 Å across.", "The LO–TO splitting is from Born charges and ε∞ found by perturbation theory with r²SCAN.", "The optical frequencies at Γ are without the shift of the longitudinal modes.", "The sums over the modes are given whether or not the crystal survives to each temperature, and leave out anharmonicity and thermal expansion.", "An instability between the calculated wavevectors could be missed, as could a weak one to a uniform strain.", "The Debye temperature is that of a Debye spectrum with the same mean frequency, and can lie far from the usual one, which rests on the sound waves.", "The dispersion's lines are in the reciprocal axes of the conventional cell, and run from Γ up to the wave that doubles the primitive cell. A point with * is interpolated, which is least sure for the lowest branches, and can make a real mode imaginary. At ζ = 0 the longitudinal modes have their shift for that direction.", "Wavevectors q are in the reciprocal axes of the conventional cell.", "The remaining notes are on the crystal's structure and ground state.", "The gap in r²SCAN is typically 20 to 30% too narrow, by our tests."], "values": {"has_imaginary_modes": false, "highest_frequency_cm-1": 1429, "optical_frequencies_at_gamma_cm-1": [140, 140, 172, 205, 205, 305, 360, 360, 372, 432, 432, 475, 522, 522, 544, 673, 673, 700, 700, 764, 770, 1024, 1032, 1256, 1256, 1266, 1266], "highest_longitudinal_frequency_at_gamma_cm-1": 1429, "frequencies_at_zone_boundary_cm-1": {"q = (0, 0, 3/2)": [95, 95, 95, 95, 162, 178, 197, 197, 302, 374, 376, 376, 412, 412, 477, 528, 528, 565, 671, 671, 706, 706, 775, 863, 1032, 1033, 1248, 1248, 1275, 1275], "q = (1/2, 0, 1/2)": [95, 126, 130, 135, 211, 228, 254, 311, 316, 336, 417, 422, 442, 454, 482, 493, 494, 570, 625, 686, 690, 732, 755, 759, 993, 1012, 1246, 1300, 1322, 1408], "q = (0, 1/2, 1)": [95, 109, 132, 156, 198, 232, 256, 301, 310, 335, 419, 434, 439, 455, 483, 486, 495, 588, 628, 683, 698, 712, 757, 762, 992, 1015, 1244, 1297, 1310, 1409]}, "dispersion_cm-1": {"(ζ, 0, 0)": {"ζ = 0": [0, 0, 0, 140, 166, 172, 205, 205, 305, 360, 363, 372, 432, 432, 475, 522, 544, 657, 673, 673, 700, 716, 764, 770, 1024, 1032, 1256, 1256, 1266, 1429], "ζ = 3/4": [85, 102, 120, 151, 179, 202, 224, 253, 312, 351, 372, 387, 436, 451, 474, 510, 548, 569, 652, 682, 693, 714, 764, 795, 1012, 1018, 1247, 1287, 1294, 1362], "ζ = 3/2": [95, 109, 132, 156, 198, 232, 256, 301, 310, 335, 419, 434, 439, 455, 483, 486, 495, 588, 628, 683, 698, 712, 757, 762, 992, 1015, 1244, 1297, 1310, 1409]}, "(ζ, ζ, 0)": {"ζ = 0": [0, 0, 0, 140, 166, 172, 205, 205, 305, 360, 363, 372, 432, 432, 475, 522, 544, 657, 673, 673, 700, 716, 764, 770, 1024, 1032, 1256, 1256, 1266, 1429], "ζ = 1/3*": [105, 116, 136, 169, 234, 238, 308, 319, 320, 352, 355, 380, 467, 473, 481, 501, 507, 514, 667, 684, 692, 699, 755, 756, 999, 1000, 1276, 1296, 1301, 1413], "ζ = 1/2": [95, 109, 132, 156, 198, 232, 256, 301, 310, 335, 419, 434, 439, 455, 483, 486, 495, 588, 628, 683, 698, 712, 757, 762, 992, 1015, 1244, 1297, 1310, 1409]}, "(0, 0, ζ)": {"ζ = 0": [0, 0, 0, 140, 140, 205, 205, 233, 305, 360, 360, 377, 432, 432, 475, 522, 522, 571, 673, 673, 700, 700, 770, 865, 1032, 1034, 1256, 1256, 1266, 1266], "ζ = 3/4*": [54, 54, 94, 129, 129, 200, 200, 218, 303, 367, 367, 376, 421, 421, 476, 526, 526, 568, 671, 671, 703, 703, 772, 864, 1031, 1034, 1251, 1251, 1272, 1272], "ζ = 3/2": [95, 95, 95, 95, 162, 178, 197, 197, 302, 374, 376, 376, 412, 412, 477, 528, 528, 565, 671, 671, 706, 706, 775, 863, 1032, 1033, 1248, 1248, 1275, 1275]}}, "density_of_states": {"bin_width_cm-1": 100, "percent_of_modes": [3, 12, 10, 12, 14, 8, 10, 10, 0, 2, 5, 0, 8, 4, 2]}, "mean_frequency_cm-1": 578, "mean_frequency_by_element_cm-1": {"Sr": 132, "Si": 494, "B": 919, "O": 553}, "debye_temperature_of_the_mean_frequency_K": 1109, "widest_gap_cm-1": 210, "branch_groups": [{"branches": 22, "range_cm-1": [0, 732], "kinetic_energy_percent": {"O": 65, "Sr": 14, "Si": 13}}, {"branches": 2, "range_cm-1": [752, 865], "kinetic_energy_percent": {"B": 61, "O": 35}}, {"branches": 2, "range_cm-1": [992, 1034], "kinetic_energy_percent": {"O": 97}}, {"branches": 4, "range_cm-1": [1244, 1429], "kinetic_energy_percent": {"B": 71, "O": 28}}], "zero_point_energy_meV_per_atom": 107.6, "vibrational_free_energy_meV_per_atom": {"50 K": 107, "100 K": 107, "200 K": 101, "298 K": 90, "600 K": 29, "1000 K": -101}, "vibrational_entropy_J_per_K_mol_atoms": {"50 K": 0.7, "100 K": 2.8, "200 K": 7.9, "298 K": 12.9, "600 K": 25.4, "1000 K": 36.6}, "isochoric_heat_capacity_J_per_K_mol_atoms": {"50 K": 1.7, "100 K": 4.8, "200 K": 10.5, "298 K": 14.6, "600 K": 20.6, "1000 K": 23.1}, "isochoric_specific_heat_at_298_K_J_per_g_K": 0.624, "mean_on_site_force_constant_N_per_m": {"Sr": 114, "Si": 465, "B": 640, "O": 383}, "rms_displacement_along_one_axis_at_298_K_Å": {"Sr": 0.082, "Si": 0.061, "B": 0.067, "O": 0.076}, "rms_displacement_along_one_axis_at_0_K_Å": {"Sr": 0.041, "Si": 0.04, "B": 0.05, "O": 0.053}, "rms_displacement_by_axis_at_298_K_Å": {"Sr": {"c": 0.076, "perpendicular to c": 0.086}, "Si": {"c": 0.072, "perpendicular to c": 0.055}, "B": {"c": 0.076, "perpendicular to c": 0.061}, "O": {"c": 0.091, "perpendicular to c": 0.068}}}, "structure": {"cell": {"a": 4.688, "c": 16.048}, "sites": [["Sr", "3a", 0, 0, 0], ["Si", "3b", 0, 0, 0.5], ["B", "6c", 0, 0, 0.2268], ["O", "18f", 0.01, 0.4205, 0.8984]], "relaxed_in": "r²SCAN", "starting_structure": "a calculated one from the Open Quantum Materials Database"}, "ground_state": {"method": "r²SCAN", "program": "dft", "energy_above_hull_meV_per_atom": 85, "magnetic_order": "none"}, "notes_on_the_results": {"notes": ["The zone's boundary is listed only where a wave doubles the cell. The softest mode there has 67% of its kinetic energy on O, 19% on Si and 14% on B, and moves the atoms mostly perpendicular to c."]}, "run_times": {"this_property": ["r²SCAN single point, 51 runs: from 4 s (10 atoms, 128 k-points) to 32 s (20 atoms, 64 k-points) on 4 vCPUs, summing to 12 min.", "r²SCAN single point, 60 runs (40 atoms, 32 k-points): 7 to 57 s each on 16 vCPUs, summing to 16 min.", "r²SCAN DFPT permittivity and Born charges with their ground state (10 atoms, 100 k-points, further k-points of its own for the field's response): 6 s on 16 vCPUs (Intel Xeon).", "phonopy, phonon spectrum and thermal properties from given force constants (10 atoms): 4 s on 4 vCPUs (AMD EPYC).", "phonopy, phonon density of states from given force constants (10 atoms): 3 s on 4 vCPUs (AMD EPYC).", "phonopy, phonon dispersion from given force constants (10 atoms): 1 s on 4 vCPUs (AMD EPYC).", "Together these used 5.0 vCPU-hours."]}}